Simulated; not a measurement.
{"formula": "TlAuI2Br6", "space_group": "P-1", "property": "relaxed structure and formation energy", "method": {"name": "r²SCAN+rVV10", "program": "our DFT code"}, "notes": ["The values with spin–orbit coupling rest on a further run, with no atom moved. All the others leave it out. In our tests on six compounds, our DFT code and VASP differed by 0.01 eV per atom on average in the coupling's effect on the formation energy.", "The hull is built from a list of measured and predicted phases of these elements, in the same method. Most of those were relaxed by a learned potential and then loosely by DFT, which in a few left the potential's cell as it was.", "In our tests the cohesive energies of 22 transition metals missed by 0.4 eV per atom on average, and a compound carries its elements' errors in proportion.", "Without spin–orbit coupling, which lowers free atoms of Tl, Pb, Bi and Po, the cohesive energy is too high.", "A label such as Br1 counts that element's sites, in the structure's order.", "The formation energy is relative to hcp Tl, fcc Au, solid I₂ and solid Br₂.", "Our list of phases has no other structure of this formula, so none was compared.", "With spin–orbit coupling a gap in r²SCAN+rVV10 is usually too narrow, so it needn't be nearer the real one than the gap without."], "caution": "Some of these results are doubtful; see the notes after them.", "values": {"formation_energy_eV_per_atom": -0.27, "energy_above_hull_meV_per_atom": 46, "cohesive_energy_eV_per_atom": 2.07, "band_gap_eV": 0.88, "gap_is_direct": false, "least_direct_gap_eV": 0.96, "density_g_per_cm3": 5.31, "volume_Å3_per_atom": 35.45, "magnetic_order": "none", "formation_energy_with_spin_orbit_eV_per_atom": -0.256, "band_gap_with_spin_orbit_eV": 0.77, "least_direct_gap_with_spin_orbit_eV": 0.85, "dimensions_of_bonding": 3, "is_polar": false, "nearest_neighbours_Å": {"Au–Br": 2.45, "I–Br": 2.62, "Tl–Br": 3.33}, "neighbours": {"Tl": "6 Br (2 at 3.33, 2 at 3.35 and 2 at 3.53 Å) and 2 I at 3.48 Å", "Au": "4 Br at 2.45 Å [AuBr₄ square, angles 86 to 94°]", "I": "2 Br at 2.62 and 2.82 Å (173° apart) and 1 Tl at 3.48 Å", "Br1": "1 Au at 2.45 Å and 1 I at 2.82 Å (Au–Br–I 114°)", "Br2": "1 Au at 2.45 Å and 1 Tl at 3.33 Å (Au–Br–Tl 126°)", "Br3": "1 I at 2.62 Å and 2 Tl at 3.35 and 3.53 Å"}, "lowest_mixture_of_other_formulas": [{"formula": "TlAuBr4", "space_group": "C2/c", "share_of_atoms": 0.6, "formation_energy_eV_per_atom": -0.481, "structure_is_by_analogy": true}, {"formula": "IBr", "space_group": "Cmcm", "share_of_atoms": 0.4, "formation_energy_eV_per_atom": -0.07, "structure_is_from": "the Materials Project"}], "energy_above_that_mixture_meV_per_atom": 46}, "structure": {"cell": {"a": 5.671, "b": 7.11, "c": 9.868, "alpha": 107.18, "beta": 98.3, "gamma": 105.86}, "sites": [["Tl", "1a", 0, 0, 0], ["Au", "1g", 0, 0.5, 0.5], ["I", "2i", 0.3036, 0.7353, 0.1697], ["Br", "2i", 0.18, 0.8149, 0.4434], ["Br", "2i", 0.222, 0.3, 0.3522], ["Br", "2i", 0.3932, 0.6963, 0.9112]], "relaxed_in": "r²SCAN+rVV10", "before_relaxation": {"source": "a calculated one from the Alexandria database", "space_group": "P-1", "cell": {"a": 5.708, "b": 7.611, "c": 10.535, "alpha": 107.49, "beta": 94.02, "gamma": 103.97}, "sites": [["Tl", "1a", 0, 0, 0], ["Au", "1g", 0, 0.5, 0.5], ["I", "2i", 0.2845, 0.733, 0.1759], ["Br", "2i", 0.1518, 0.7921, 0.4354], ["Br", "2i", 0.2072, 0.3049, 0.3374], ["Br", "2i", 0.4105, 0.7131, 0.9365]]}}, "notes_on_the_results": {"notes": ["DFT reaches this structure both by itself and after a learned potential has taken the relaxation's first steps. No distortion of lower symmetry was looked for, except any that an order of spins or orbitals brings, so the crystal may be unstable against one.", "Through its 6 Br, Tl shares edges with 2 Tl, and corners with 2 Au. Through its 4 Br, Au shares corners with 2 Tl. That count leaves out I.", "No moments survive from a start with parallel spins.", "The band gap is indirect, from a point near k = (0.33, 0.38, −0.31) to a point near k = (0.31, −0.26, 0.44). The least direct gap lies at a point near k = (0.12, −0.13, 0.18). Here k is in the reciprocal axes of the conventional cell.", "In our tests on compounds of Rh, Ir, Pd, Pt or Au with oxygen or a halogen, so narrow a gap in r²SCAN+rVV10 was typically 45 to 65% narrower than HSE06's, which may itself be too wide."], "on_the_method": {"known_error": "On compounds with a large volume per atom in our tests, it missed measured formation enthalpies by 0.06 eV per atom and volumes by 1.7% on average. Its competing phases and elements may have used any of our builds. Put on one zero, their energies agreed within 0.13 meV per atom in nine of ten, but about one magnetic run in fifty ended in another state."}}, "run_times": {"relaxation_and_ground_state": ["The learned potential PET-MAD, first guess at the structure, which DFT may not use (10 atoms): 14 s on 4 vCPUs (AMD EPYC).", "Our DFT code, r²SCAN+rVV10 single point, 2 runs (10 atoms): 14 s (40 k-points) and 35 s (24 k-points, spin-polarised) on 4 vCPUs (Intel Xeon).", "Our DFT code, r²SCAN+rVV10 single point, 3 runs (10 atoms): from 7 s (24 k-points, spin-polarised) to 12 s (128 k-points) on 16 vCPUs (Intel Xeon), summing to 31 s.", "Our DFT code, r²SCAN+rVV10 relaxation, 5 runs (10 atoms): from 12 s (36 k-points, 7 steps) to 42 s (60 k-points, 6 steps) on 16 vCPUs (Intel Xeon), summing to 95 s.", "Our DFT code, r²SCAN+rVV10 single point with band energies, 3 runs (10 atoms, 72 k-points): from 6 s (bands at 30 k-points) to 26 s (bands at 60 k-points) on 16 vCPUs, summing to 45 s.", "Our DFT code, r²SCAN+rVV10+SOC single point with band energies, 2 runs (10 atoms, 40 k-points): 24 s (bands at 17 k-points) and 24 s (with a search for the band edges over many further k-points) on 16 vCPUs (Intel Xeon).", "Together these used 63 vCPU-minutes."]}}